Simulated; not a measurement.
{"formula": "Y3AgIn3Ge2", "space_group": "P-62m", "property": "electric field gradients and quadrupole couplings", "method": {"name": "r²SCAN", "program": "dft", "known_error": "In our tests on 74 crystals, 83 quadrupole couplings of various elements lay typically 10% from the measured ones, and within 25% four times in five, though small ones can be far off."}, "notes": ["The gradients are for atoms at rest. Vzz is the tensor's principal value of largest size. A coupling is the size of eQVzz/h, for the isotope's tabulated quadrupole moment Q (Stone, IAEA, INDC(NDS)-0833, 2021).", "Spin–orbit coupling is left out, which can move the gradients at and beside In. In our tests it moved some heavy elements' by next to nothing, and Bi's in Bi₂Se₃ by over half."], "caution": "Some of these results are doubtful; see the notes after them.", "structure": {"cell": {"a": 7.418, "c": 4.315}, "sites": [["Y", "3f", 0.4097, 0, 0], ["Ag", "1a", 0, 0, 0], ["In", "3g", 0.7509, 0, 0.5], ["Ge", "2d", "1/3", "2/3", 0.5]], "relaxed_in": "r²SCAN", "starting_structure": "a calculated one from the Alexandria database"}, "values": {"sites": {"Y": {"Vzz_1e21_V_per_m2": 1.79, "asymmetry": 0.02}, "Ag": {"Vzz_1e21_V_per_m2": -4.12, "asymmetry": 0.0}, "In": {"Vzz_1e21_V_per_m2": -7.21, "asymmetry": 0.23, "Vzz_axis": "along c", "isotope": "115In", "quadrupole_coupling_size_MHz": 135, "highest_NQR_line_MHz": 22.3}, "Ge": {"Vzz_1e21_V_per_m2": -10.1, "asymmetry": 0.0, "isotope": "73Ge", "quadrupole_coupling_size_MHz": 48.1, "highest_NQR_line_MHz": 8.01}}}, "ground_state": {"method": "r²SCAN", "program": "dft", "energy_above_hull_meV_per_atom": 56, "magnetic_order": "none"}, "notes_on_the_results": {"notes": ["By Löwdin's projections, In's p orbital along the axis of Vzz holds 0.91 electrons, and the two across it 0.70 each on average. These counts move charge from anions to cations, so they compare only between sites with like neighbours, and to about 0.03 electron. In our tests such counts followed large changes of a gradient, but not always those of about 10%.", "At Y, Ag and Ge, a coarser mesh of k-points may change the gradient by up to a quarter, or by 0.04 × 10²¹ V/m² where it is small."]}, "run_times": {"this_property": ["r²SCAN single point with electric field gradients (9 atoms, 2,299 k-points): 20 s on 16 vCPUs (AMD EPYC).", "r²SCAN single point with electric field gradients (9 atoms, 1,215 k-points): 48 s on 4 vCPUs (Intel Xeon).", "r²SCAN single point (9 atoms, 588 k-points): 29 s on 4 vCPUs (Intel Xeon).", "Together these used 10 vCPU-minutes."]}}